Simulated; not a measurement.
{"series": "Dopants on 6.25% of the Al sites of InAlP₂ (6.8×10²⁰ cm⁻³)", "what_changes": "the dopant", "about": "These values are gathered from the members' own records, and the series may have further members that aren't given here. A pair of members is compared in the methods that have both. The methods disagree on it if two put it in opposite orders, each by more than any stated margin, and it's otherwise too close to tell if one is within that margin. Signs are counted likewise. A percentage is null where the mean size is within the margin. Agreement between methods doesn't show that they're right.", "quantities": [{"quantity": "free electrons for each dopant, with holes negative", "methods_and_checks": ["Plane-wave PAW calculations in VASP 6.6.1 (our patched build) of ordered supercells with the undoped lattice, on r²SCAN's structures (with rVV10 in a layered host), with no spin–orbit coupling. Our own script unfolds their bands onto the host's."], "members": [{"member": "Be", "note": "In TASK the conduction edge is another state than in the other methods.", "HSE06": -1.0, "r²SCAN": -1.0, "TASK": -1.0, "LAK": -1.0}, {"member": "C", "note": "It lowers its site's symmetry to the point group m. Another site or form lies close, and the other methods might prefer it. In r²SCAN, TASK and LAK it has a moment. In r²SCAN, TASK and LAK other states lie between the host's edges, so the cell's own gap is narrower. In TASK the conduction edge is another state than in the other methods.", "r²SCAN": 0.0, "TASK": 0.0, "LAK": 0.0}, {"member": "Mg", "note": "In TASK the conduction edge is another state than in the other methods.", "HSE06": -1.0, "r²SCAN": -1.0, "TASK": -1.0, "LAK": -1.0}, {"member": "Si", "note": "In TASK the conduction edge is another state than in the other methods.", "HSE06": 1.0, "r²SCAN": 1.0, "TASK": 1.0, "LAK": 1.0}, {"member": "Zn", "note": "In TASK the conduction edge is another state than in the other methods.", "HSE06": -1.0, "r²SCAN": -1.0, "TASK": -1.0, "LAK": -1.0}, {"member": "Ge", "note": "In r²SCAN, TASK and LAK it has a moment. In r²SCAN, TASK and LAK other states lie between the host's edges, so the cell's own gap is narrower. In TASK the conduction edge is another state than in the other methods.", "r²SCAN": 0.0, "TASK": 0.0, "LAK": 0.0}, {"member": "Cd", "note": "In TASK the conduction edge is another state than in the other methods. In LAK it mixes so much with the band that its mass is rough.", "HSE06": -1.0, "r²SCAN": -1.0, "TASK": -1.0, "LAK": -1.0}, {"member": "Sn", "note": "In HSE06, r²SCAN, TASK and LAK it has a moment. In r²SCAN its carriers are neither clearly free nor clearly bound. In HSE06, TASK and LAK other states lie between the host's edges, so the cell's own gap is narrower. In TASK the conduction edge is another state than in the other methods.", "HSE06": 0.0, "TASK": 0.0, "LAK": 0.0}], "agreement": {"margin": 0.15, "all methods": {"on_each_member's_sign": {"agree": 5, "disagree": 0, "too_close_to_tell": 3}, "on_each_pair's_order": {"agree": 19, "disagree": 0, "too_close_to_tell": 9}}, "LAK against TASK": {"on_each_member's_sign": {"agree": 5, "disagree": 0, "too_close_to_tell": 3}, "on_each_pair's_order": {"agree": 19, "disagree": 0, "too_close_to_tell": 9}, "mean_difference": 0.0, "mean_absolute_difference_as_percent_of_the_mean_size": 0.0, "mean_absolute_difference_in_changes_between_members_as_percent_of_their_mean_size": 0.0}, "r²SCAN against TASK": {"on_each_member's_sign": {"agree": 5, "disagree": 0, "too_close_to_tell": 2}, "on_each_pair's_order": {"agree": 14, "disagree": 0, "too_close_to_tell": 7}, "mean_difference": 0.0, "mean_absolute_difference_as_percent_of_the_mean_size": 0.0, "mean_absolute_difference_in_changes_between_members_as_percent_of_their_mean_size": 0.0}, "HSE06 against TASK": {"on_each_member's_sign": {"agree": 5, "disagree": 0, "too_close_to_tell": 1}, "on_each_pair's_order": {"agree": 9, "disagree": 0, "too_close_to_tell": 6}, "mean_difference": 0.0, "mean_absolute_difference_as_percent_of_the_mean_size": 0.0, "mean_absolute_difference_in_changes_between_members_as_percent_of_their_mean_size": 0.0}}}, {"quantity": "the gap between the cell's own filled and empty bands, at the undoped lattice, in eV", "methods_and_checks": ["Plane-wave PAW calculations in VASP 6.6.1 (our patched build) of ordered supercells with the undoped lattice, on r²SCAN's structures (with rVV10 in a layered host), with no spin–orbit coupling. Our own script unfolds their bands onto the host's. It's over the k-points that were run, and counts the dopant's own bands. It's negative where they overlap, and isn't given where the carriers are clearly free or a band is partly filled. "], "members": [{"member": "Be", "note": "In TASK the conduction edge is another state than in the other methods."}, {"member": "C", "note": "It lowers its site's symmetry to the point group m. Another site or form lies close, and the other methods might prefer it. In r²SCAN, TASK and LAK it has a moment. In r²SCAN, TASK and LAK other states lie between the host's edges, so the cell's own gap is narrower. In TASK the conduction edge is another state than in the other methods.", "r²SCAN": 0.854, "TASK": 0.914, "LAK": 0.982}, {"member": "Mg", "note": "In TASK the conduction edge is another state than in the other methods."}, {"member": "Si", "note": "In TASK the conduction edge is another state than in the other methods."}, {"member": "Zn", "note": "In TASK the conduction edge is another state than in the other methods."}, {"member": "Ge", "note": "In r²SCAN, TASK and LAK it has a moment. In r²SCAN, TASK and LAK other states lie between the host's edges, so the cell's own gap is narrower. In TASK the conduction edge is another state than in the other methods.", "r²SCAN": 0.036, "TASK": 0.209, "LAK": 0.204}, {"member": "Cd", "note": "In TASK the conduction edge is another state than in the other methods. In LAK it mixes so much with the band that its mass is rough."}, {"member": "Sn", "note": "In HSE06, r²SCAN, TASK and LAK it has a moment. In r²SCAN its carriers are neither clearly free nor clearly bound. In HSE06, TASK and LAK other states lie between the host's edges, so the cell's own gap is narrower. In TASK the conduction edge is another state than in the other methods.", "HSE06": 0.178, "r²SCAN": 0.021, "TASK": 0.203, "LAK": 0.218}], "agreement": {"margin": 0.01, "all methods": {"on_each_member's_sign": {"agree": 3, "disagree": 0}, "on_each_pair's_order": {"agree": 2, "disagree": 1}}, "TASK against r²SCAN": {"on_each_member's_sign": {"agree": 3, "disagree": 0}, "on_each_pair's_order": {"agree": 2, "disagree": 0, "too_close_to_tell": 1}, "mean_difference": 0.138, "mean_absolute_difference_as_percent_of_the_mean_size": 45.6, "mean_absolute_difference_in_changes_between_members_as_percent_of_their_mean_size": 14.6}, "LAK against r²SCAN": {"on_each_member's_sign": {"agree": 3, "disagree": 0}, "on_each_pair's_order": {"agree": 2, "disagree": 1}, "mean_difference": 0.164, "mean_absolute_difference_as_percent_of_the_mean_size": 54.1, "mean_absolute_difference_in_changes_between_members_as_percent_of_their_mean_size": 8.3}}}, {"quantity": "the change in the gap between the host's band edges, at the undoped lattice, in eV", "methods_and_checks": ["Plane-wave PAW calculations in VASP 6.6.1 (our patched build) of ordered supercells with the undoped lattice, on r²SCAN's structures (with rVV10 in a layered host), with no spin–orbit coupling. Our own script unfolds their bands onto the host's. None of these functionals has the carriers' dynamical screening, which narrows a real doped crystal's gap, and only the hybrid has part of their exchange. The gap's narrowing by carriers missed our check: for Si in β-Ga₂O₃ and Zn in GaAs, HSE06 gave only about 12% of that inferred from measurements, and the meta-GGAs about 5%. For 11 isovalent dopants in tetrahedral hosts and In₂O₃, HSE06's change of gap, with the lattice free, always had the measured sign, and a median error of 0.02 eV, or 18% (15 to 34% in the meta-GGAs). It missed our check on the differences between one host's dopants. The array's shape matters. For 147 dopants in two shapes of cell, scaled to one concentration, r²SCAN's change of gap differed by a median of 0.012 eV (28% of it), and for one in ten by over 0.04 eV, or more than its own size. The edges are the host's own, at Γ and at M, and each is the mean of any states that the dopant splits, at one k-point of the cell. Its own states, a split-off one or another valley may lie further into the gap."], "members": [{"member": "Be", "note": "In TASK the conduction edge is another state than in the other methods.", "HSE06": -0.047, "r²SCAN": -0.01, "TASK": -0.053, "LAK": -0.015}, {"member": "C", "note": "It lowers its site's symmetry to the point group m. Another site or form lies close, and the other methods might prefer it. In r²SCAN, TASK and LAK it has a moment. In r²SCAN, TASK and LAK other states lie between the host's edges, so the cell's own gap is narrower. In TASK the conduction edge is another state than in the other methods.", "r²SCAN": 0.038, "TASK": -0.126, "LAK": 0.001}, {"member": "Mg", "note": "In TASK the conduction edge is another state than in the other methods.", "HSE06": -0.027, "r²SCAN": 0.007, "TASK": 0.004, "LAK": 0.004}, {"member": "Si", "note": "In TASK the conduction edge is another state than in the other methods.", "HSE06": -0.034, "r²SCAN": -0.022, "TASK": -0.029, "LAK": -0.021}, {"member": "Zn", "note": "In TASK the conduction edge is another state than in the other methods.", "HSE06": -0.047, "r²SCAN": -0.015, "TASK": -0.027, "LAK": -0.02}, {"member": "Ge", "note": "In r²SCAN, TASK and LAK it has a moment. In r²SCAN, TASK and LAK other states lie between the host's edges, so the cell's own gap is narrower. In TASK the conduction edge is another state than in the other methods.", "r²SCAN": -0.006, "TASK": 0.033, "LAK": -0.01}, {"member": "Cd", "note": "In TASK the conduction edge is another state than in the other methods. In LAK it mixes so much with the band that its mass is rough.", "HSE06": -0.042, "r²SCAN": -0.011, "TASK": -0.006, "LAK": -0.019}, {"member": "Sn", "note": "In HSE06, r²SCAN, TASK and LAK it has a moment. In r²SCAN its carriers are neither clearly free nor clearly bound. In HSE06, TASK and LAK other states lie between the host's edges, so the cell's own gap is narrower. In TASK the conduction edge is another state than in the other methods.", "HSE06": -0.008, "r²SCAN": -0.007, "TASK": 0.051, "LAK": -0.01}], "agreement": {"margin": 0.01, "all methods": {"on_each_member's_sign": {"agree": 2, "disagree": 1, "too_close_to_tell": 5}, "on_each_pair's_order": {"agree": 4, "disagree": 10, "too_close_to_tell": 14}}, "TASK against r²SCAN": {"on_each_member's_sign": {"agree": 2, "disagree": 1, "too_close_to_tell": 5}, "on_each_pair's_order": {"agree": 6, "disagree": 10, "too_close_to_tell": 12}, "mean_difference": -0.0159, "mean_absolute_difference_as_percent_of_the_mean_size": 285.3, "mean_absolute_difference_in_changes_between_members_as_percent_of_their_mean_size": 368.4}, "LAK against r²SCAN": {"on_each_member's_sign": {"agree": 3, "disagree": 0, "too_close_to_tell": 5}, "on_each_pair's_order": {"agree": 14, "disagree": 0, "too_close_to_tell": 14}, "mean_difference": -0.008, "mean_absolute_difference_as_percent_of_the_mean_size": 56.9, "mean_absolute_difference_in_changes_between_members_as_percent_of_their_mean_size": 54.4}, "HSE06 against r²SCAN": {"on_each_member's_sign": {"agree": 3, "disagree": 0, "too_close_to_tell": 3}, "on_each_pair's_order": {"agree": 4, "disagree": 2, "too_close_to_tell": 9}, "mean_difference": -0.0245, "mean_absolute_difference_as_percent_of_the_mean_size": 204.2, "mean_absolute_difference_in_changes_between_members_as_percent_of_their_mean_size": 145.3}}}, {"quantity": "the change in the gap once the lattice is free, in eV", "methods_and_checks": ["Plane-wave PAW calculations in VASP 6.6.1 (our patched build) of ordered supercells with the undoped lattice, on r²SCAN's structures (with rVV10 in a layered host), with no spin–orbit coupling. Our own script unfolds their bands onto the host's. None of these functionals has the carriers' dynamical screening, which narrows a real doped crystal's gap, and only the hybrid has part of their exchange. The gap's narrowing by carriers missed our check: for Si in β-Ga₂O₃ and Zn in GaAs, HSE06 gave only about 12% of that inferred from measurements, and the meta-GGAs about 5%. For 11 isovalent dopants in tetrahedral hosts and In₂O₃, HSE06's change of gap, with the lattice free, always had the measured sign, and a median error of 0.02 eV, or 18% (15 to 34% in the meta-GGAs). It missed our check on the differences between one host's dopants. The array's shape matters. For 147 dopants in two shapes of cell, scaled to one concentration, r²SCAN's change of gap differed by a median of 0.012 eV (28% of it), and for one in ten by over 0.04 eV, or more than its own size. The edges are the host's own, at Γ and at M, and each is the mean of any states that the dopant splits, at one k-point of the cell. Its own states, a split-off one or another valley may lie further into the gap. To that is added the undoped host's change of gap, in r²SCAN, under the strain that would free the doped cell."], "members": [{"member": "Be", "note": "In TASK the conduction edge is another state than in the other methods.", "HSE06": -0.072, "r²SCAN": -0.035, "LAK": -0.04}, {"member": "C", "note": "It lowers its site's symmetry to the point group m. Another site or form lies close, and the other methods might prefer it. In r²SCAN, TASK and LAK it has a moment. In r²SCAN, TASK and LAK other states lie between the host's edges, so the cell's own gap is narrower. In TASK the conduction edge is another state than in the other methods.", "r²SCAN": 0.016, "LAK": -0.021}, {"member": "Mg", "note": "In TASK the conduction edge is another state than in the other methods.", "HSE06": -0.02, "r²SCAN": 0.014, "LAK": 0.011}, {"member": "Si", "note": "In TASK the conduction edge is another state than in the other methods.", "HSE06": -0.055, "r²SCAN": -0.042, "LAK": -0.042}, {"member": "Zn", "note": "In TASK the conduction edge is another state than in the other methods.", "HSE06": -0.055, "r²SCAN": -0.023, "LAK": -0.028}, {"member": "Ge", "note": "In r²SCAN, TASK and LAK it has a moment. In r²SCAN, TASK and LAK other states lie between the host's edges, so the cell's own gap is narrower. In TASK the conduction edge is another state than in the other methods.", "r²SCAN": 0.006, "LAK": 0.002}, {"member": "Cd", "note": "In TASK the conduction edge is another state than in the other methods. In LAK it mixes so much with the band that its mass is rough.", "HSE06": -0.031, "r²SCAN": -0.001, "LAK": -0.009}, {"member": "Sn", "note": "In HSE06, r²SCAN, TASK and LAK it has a moment. In r²SCAN its carriers are neither clearly free nor clearly bound. In HSE06, TASK and LAK other states lie between the host's edges, so the cell's own gap is narrower. In TASK the conduction edge is another state than in the other methods.", "HSE06": 0.017, "r²SCAN": 0.018, "LAK": 0.015}], "agreement": {"margin": 0.01, "all methods": {"on_each_member's_sign": {"agree": 4, "disagree": 2, "too_close_to_tell": 2}, "on_each_pair's_order": {"agree": 18, "disagree": 1, "too_close_to_tell": 9}}, "LAK against r²SCAN": {"on_each_member's_sign": {"agree": 5, "disagree": 1, "too_close_to_tell": 2}, "on_each_pair's_order": {"agree": 19, "disagree": 1, "too_close_to_tell": 8}, "mean_difference": -0.00813, "mean_absolute_difference_as_percent_of_the_mean_size": 41.9, "mean_absolute_difference_in_changes_between_members_as_percent_of_their_mean_size": 36.7}, "HSE06 against r²SCAN": {"on_each_member's_sign": {"agree": 4, "disagree": 1, "too_close_to_tell": 1}, "on_each_pair's_order": {"agree": 12, "disagree": 0, "too_close_to_tell": 3}, "mean_difference": -0.0245, "mean_absolute_difference_as_percent_of_the_mean_size": 110.5, "mean_absolute_difference_in_changes_between_members_as_percent_of_their_mean_size": 52.2}}}, {"quantity": "the Fermi level's depth into the valence band, in eV", "methods_and_checks": ["Plane-wave PAW calculations in VASP 6.6.1 (our patched build) of ordered supercells with the undoped lattice, on r²SCAN's structures (with rVV10 in a layered host), with no spin–orbit coupling. Our own script unfolds their bands onto the host's. The rise of the absorption edge, or of the Fermi level over the valence edge, missed our check: for 10 donors in oxides and GaN, HSE06's was always above the measured one, by a median of 0.24 eV, or 82%, and the meta-GGAs' by 0.23 to 0.29 eV. It had the right order in 39 of the 41 pairs of one lab's samples that differ by over 0.05 eV. Between two shapes of cell, for 120 donors and acceptors in r²SCAN, the dopant's effect on the Fermi level differed by a median of 0.006 eV (2% of its depth), and for one in ten by over 0.04 eV (9%). Its effect on the mass differed by under 4% of the mass for nine in ten."], "members": [{"member": "Be", "note": "In TASK the conduction edge is another state than in the other methods.", "HSE06": 0.232, "r²SCAN": 0.211, "TASK": 0.216, "LAK": 0.197}, {"member": "Mg", "note": "In TASK the conduction edge is another state than in the other methods.", "HSE06": 0.218, "r²SCAN": 0.197, "TASK": 0.202, "LAK": 0.184}, {"member": "Zn", "note": "In TASK the conduction edge is another state than in the other methods.", "HSE06": 0.215, "r²SCAN": 0.193, "TASK": 0.196, "LAK": 0.177}, {"member": "Cd", "note": "In TASK the conduction edge is another state than in the other methods. In LAK it mixes so much with the band that its mass is rough.", "HSE06": 0.182, "r²SCAN": 0.165, "TASK": 0.167, "LAK": 0.148}], "agreement": {"margin": 0.03, "all methods": {"on_each_member's_sign": {"agree": 4, "disagree": 0}, "on_each_pair's_order": {"agree": 2, "disagree": 0, "too_close_to_tell": 4}}, "r²SCAN against HSE06": {"on_each_member's_sign": {"agree": 4, "disagree": 0}, "on_each_pair's_order": {"agree": 2, "disagree": 0, "too_close_to_tell": 4}, "mean_difference": -0.0202, "mean_absolute_difference_as_percent_of_the_mean_size": 9.6, "mean_absolute_difference_in_changes_between_members_as_percent_of_their_mean_size": null}, "TASK against HSE06": {"on_each_member's_sign": {"agree": 4, "disagree": 0}, "on_each_pair's_order": {"agree": 2, "disagree": 0, "too_close_to_tell": 4}, "mean_difference": -0.0165, "mean_absolute_difference_as_percent_of_the_mean_size": 7.8, "mean_absolute_difference_in_changes_between_members_as_percent_of_their_mean_size": null}, "LAK against HSE06": {"on_each_member's_sign": {"agree": 4, "disagree": 0}, "on_each_pair's_order": {"agree": 2, "disagree": 0, "too_close_to_tell": 4}, "mean_difference": -0.0353, "mean_absolute_difference_as_percent_of_the_mean_size": 16.6, "mean_absolute_difference_in_changes_between_members_as_percent_of_their_mean_size": null}}}, {"quantity": "the holes' optical mass, in free electron masses", "methods_and_checks": ["Plane-wave PAW calculations in VASP 6.6.1 (our patched build) of ordered supercells with the undoped lattice, on r²SCAN's structures (with rVV10 in a layered host), with no spin–orbit coupling. Our own script unfolds their bands onto the host's. The masses missed our check against measured plasma energies: for 10 pairs of host and dopant, HSE06's median error was 32%, and the meta-GGAs' 19 to 34%. In HSE06, Mo in In₂O₃ got no mass, and counts as a miss. P in Ge was within 1%, Sn in In₂O₃ about 10% too light, C in GaAs 45% too heavy, and Nb in SrTiO₃ 65% too light. Two labs' masses for Al in ZnO themselves differ by a factor of 1.8. Between two shapes of cell, for 120 donors and acceptors in r²SCAN, the dopant's effect on the Fermi level differed by a median of 0.006 eV (2% of its depth), and for one in ten by over 0.04 eV (9%). Its effect on the mass differed by under 4% of the mass for nine in ten."], "members": [{"member": "Be", "note": "In TASK the conduction edge is another state than in the other methods.", "HSE06": 0.623, "r²SCAN": 0.669, "TASK": 0.654, "LAK": 0.711}, {"member": "Mg", "note": "In TASK the conduction edge is another state than in the other methods.", "HSE06": 0.628, "r²SCAN": 0.676, "TASK": 0.662, "LAK": 0.718}, {"member": "Zn", "note": "In TASK the conduction edge is another state than in the other methods.", "HSE06": 0.628, "r²SCAN": 0.677, "TASK": 0.664, "LAK": 0.725}, {"member": "Cd", "note": "In TASK the conduction edge is another state than in the other methods. In LAK it mixes so much with the band that its mass is rough.", "HSE06": 0.66, "r²SCAN": 0.708, "TASK": 0.697, "LAK": 0.767}], "agreement": {"margin": 0.05, "all methods": {"on_each_member's_sign": {"agree": 4, "disagree": 0}, "on_each_pair's_order": {"agree": 0, "disagree": 0, "too_close_to_tell": 6}}, "r²SCAN against HSE06": {"on_each_member's_sign": {"agree": 4, "disagree": 0}, "on_each_pair's_order": {"agree": 0, "disagree": 0, "too_close_to_tell": 6}, "mean_difference": 0.0478, "mean_absolute_difference_as_percent_of_the_mean_size": 7.5, "mean_absolute_difference_in_changes_between_members_as_percent_of_their_mean_size": null}, "TASK against HSE06": {"on_each_member's_sign": {"agree": 4, "disagree": 0}, "on_each_pair's_order": {"agree": 0, "disagree": 0, "too_close_to_tell": 6}, "mean_difference": 0.0345, "mean_absolute_difference_as_percent_of_the_mean_size": 5.4, "mean_absolute_difference_in_changes_between_members_as_percent_of_their_mean_size": null}, "LAK against HSE06": {"on_each_member's_sign": {"agree": 4, "disagree": 0}, "on_each_pair's_order": {"agree": 0, "disagree": 0, "too_close_to_tell": 6}, "mean_difference": 0.0955, "mean_absolute_difference_as_percent_of_the_mean_size": 15.0, "mean_absolute_difference_in_changes_between_members_as_percent_of_their_mean_size": null}}}, {"quantity": "the holes' optical mass over that of the undoped host's rigid bands with as many, less one, in %", "methods_and_checks": ["Plane-wave PAW calculations in VASP 6.6.1 (our patched build) of ordered supercells with the undoped lattice, on r²SCAN's structures (with rVV10 in a layered host), with no spin–orbit coupling. Our own script unfolds their bands onto the host's. Between two shapes of cell, for 120 donors and acceptors in r²SCAN, the dopant's effect on the Fermi level differed by a median of 0.006 eV (2% of its depth), and for one in ten by over 0.04 eV (9%). Its effect on the mass differed by under 4% of the mass for nine in ten."], "members": [{"member": "Be", "note": "In TASK the conduction edge is another state than in the other methods.", "HSE06": -1.0, "r²SCAN": 2.0, "TASK": 2.0, "LAK": 2.0}, {"member": "Mg", "note": "In TASK the conduction edge is another state than in the other methods.", "HSE06": 0.0, "r²SCAN": 3.0, "TASK": 3.0, "LAK": 3.0}, {"member": "Zn", "note": "In TASK the conduction edge is another state than in the other methods.", "HSE06": -1.0, "r²SCAN": 3.0, "TASK": 4.0, "LAK": 4.0}, {"member": "Cd", "note": "In TASK the conduction edge is another state than in the other methods. In LAK it mixes so much with the band that its mass is rough.", "HSE06": 5.0, "r²SCAN": 8.0, "TASK": 9.0, "LAK": 10.0}], "agreement": {"margin": 8.0, "all methods": {"on_each_member's_sign": {"agree": 0, "disagree": 0, "too_close_to_tell": 4}, "on_each_pair's_order": {"agree": 0, "disagree": 0, "too_close_to_tell": 6}}, "r²SCAN against HSE06": {"on_each_member's_sign": {"agree": 0, "disagree": 0, "too_close_to_tell": 4}, "on_each_pair's_order": {"agree": 0, "disagree": 0, "too_close_to_tell": 6}, "mean_difference": 3.25, "mean_absolute_difference_as_percent_of_the_mean_size": null, "mean_absolute_difference_in_changes_between_members_as_percent_of_their_mean_size": null}, "TASK against HSE06": {"on_each_member's_sign": {"agree": 0, "disagree": 0, "too_close_to_tell": 4}, "on_each_pair's_order": {"agree": 0, "disagree": 0, "too_close_to_tell": 6}, "mean_difference": 3.75, "mean_absolute_difference_as_percent_of_the_mean_size": null, "mean_absolute_difference_in_changes_between_members_as_percent_of_their_mean_size": null}, "LAK against HSE06": {"on_each_member's_sign": {"agree": 0, "disagree": 0, "too_close_to_tell": 4}, "on_each_pair's_order": {"agree": 0, "disagree": 0, "too_close_to_tell": 6}, "mean_difference": 4.0, "mean_absolute_difference_as_percent_of_the_mean_size": null, "mean_absolute_difference_in_changes_between_members_as_percent_of_their_mean_size": null}}}, {"quantity": "the lattice's mean linear strain over the dopants' density, in Å³", "methods_and_checks": [{"for": ["Be", "C", "Mg", "Zn", "Ge", "Cd", "Sn"], "about": "r²SCAN in VASP 6.6.1 (our patched build): the stress of an ordered supercell, relaxed at the undoped lattice, over the host's stiffness. Against measured lattices, for 17 dopants in Si, Ge, diamond, GaAs, GaSb and two oxides, the median error in the strain over the dopants' density was 0.25 Å³, or 9%, with every sign right, which passed our check. In those oxides, Nb's in SrTiO₃ was 1% too large, and Sn's in In₂O₃ 37% too small. It has no layered host."}, {"for": ["Si"], "about": "r²SCAN in VASP 6.6.1 (our patched build): the stress of an ordered supercell, relaxed at the undoped lattice, over the host's stiffness. Against measured lattices, for 17 dopants in Si, Ge, diamond, GaAs, GaSb and two oxides, the median error in the strain over the dopants' density was 0.25 Å³, or 9%, with every sign right, which passed our check. In those oxides, Nb's in SrTiO₃ was 1% too large, and Sn's in In₂O₃ 37% too small. It has no layered host. "}], "members": [{"member": "Be", "note": "In TASK the conduction edge is another state than in the other methods.", "r²SCAN": -3.66}, {"member": "C", "note": "It lowers its site's symmetry to the point group m. Another site or form lies close, and the other methods might prefer it. In r²SCAN, TASK and LAK it has a moment. In r²SCAN, TASK and LAK other states lie between the host's edges, so the cell's own gap is narrower. In TASK the conduction edge is another state than in the other methods.", "r²SCAN": -5.8}, {"member": "Mg", "note": "In TASK the conduction edge is another state than in the other methods.", "r²SCAN": 2.69}, {"member": "Si", "note": "In TASK the conduction edge is another state than in the other methods.", "r²SCAN": -1.81}, {"member": "Zn", "note": "In TASK the conduction edge is another state than in the other methods.", "r²SCAN": -0.18}, {"member": "Ge", "note": "In r²SCAN, TASK and LAK it has a moment. In r²SCAN, TASK and LAK other states lie between the host's edges, so the cell's own gap is narrower. In TASK the conduction edge is another state than in the other methods.", "r²SCAN": 1.88}, {"member": "Cd", "note": "In TASK the conduction edge is another state than in the other methods. In LAK it mixes so much with the band that its mass is rough.", "r²SCAN": 3.31}, {"member": "Sn", "note": "In HSE06, r²SCAN, TASK and LAK it has a moment. In r²SCAN its carriers are neither clearly free nor clearly bound. In HSE06, TASK and LAK other states lie between the host's edges, so the cell's own gap is narrower. In TASK the conduction edge is another state than in the other methods.", "r²SCAN": 5.33}]}, {"quantity": "the scattering potential for holes, in eV Å³", "methods_and_checks": ["Plane-wave PAW calculations in VASP 6.6.1 (our patched build) of ordered supercells with the undoped lattice, on r²SCAN's structures (with rVV10 in a layered host), with no spin–orbit coupling. Our own script unfolds their bands onto the host's. The array folds host states near the valence edge onto each other, and the dopant's self-consistent potential mixes them. The scattering potential is the root-mean-square matrix element between those that first become nearly level, about 0.19 eV from the edge and 0.55 Å⁻¹ apart, times the cell's volume. Where a second band is nearly level at the same wavevector, the mean includes the element with it too, which may be zero by symmetry. In the Born approximation the rate of scattering between them goes as its square. It isn't a mobility, and says nothing of scattering between other states. It's left out where the dopant mixes them strongly with further levels. It hasn't been checked against measurements."], "members": [{"member": "Be", "note": "In TASK the conduction edge is another state than in the other methods.", "HSE06": 25.0, "r²SCAN": 24.0, "TASK": 27.0, "LAK": 24.0}, {"member": "Mg", "note": "In TASK the conduction edge is another state than in the other methods.", "HSE06": 39.0, "r²SCAN": 37.0, "TASK": 39.0, "LAK": 37.0}, {"member": "Zn", "note": "In TASK the conduction edge is another state than in the other methods.", "HSE06": 44.0, "r²SCAN": 42.0, "TASK": 47.0, "LAK": 44.0}, {"member": "Cd", "note": "In TASK the conduction edge is another state than in the other methods. In LAK it mixes so much with the band that its mass is rough.", "HSE06": 71.0, "r²SCAN": 67.0, "TASK": 73.0, "LAK": 70.0}], "agreement": {"margin": 10.0, "all methods": {"on_each_member's_sign": {"agree": 4, "disagree": 0}, "on_each_pair's_order": {"agree": 5, "disagree": 0, "too_close_to_tell": 1}}, "r²SCAN against HSE06": {"on_each_member's_sign": {"agree": 4, "disagree": 0}, "on_each_pair's_order": {"agree": 5, "disagree": 0, "too_close_to_tell": 1}, "mean_difference": -2.25, "mean_absolute_difference_as_percent_of_the_mean_size": 5.0, "mean_absolute_difference_in_changes_between_members_as_percent_of_their_mean_size": 6.3}, "TASK against HSE06": {"on_each_member's_sign": {"agree": 4, "disagree": 0}, "on_each_pair's_order": {"agree": 5, "disagree": 0, "too_close_to_tell": 1}, "mean_difference": 1.75, "mean_absolute_difference_as_percent_of_the_mean_size": 3.9, "mean_absolute_difference_in_changes_between_members_as_percent_of_their_mean_size": 6.3}, "LAK against HSE06": {"on_each_member's_sign": {"agree": 4, "disagree": 0}, "on_each_pair's_order": {"agree": 5, "disagree": 0, "too_close_to_tell": 1}, "mean_difference": -1.0, "mean_absolute_difference_as_percent_of_the_mean_size": 2.2, "mean_absolute_difference_in_changes_between_members_as_percent_of_their_mean_size": 4.2}}}]}